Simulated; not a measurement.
{"material": "amorphous Cu₇₀Zr₃₀", "family": "amorphous metals", "design": {"base": "Cu", "second": "Zr", "second_percent": 30, "third": null, "third_percent": 0, "fourth": null, "fourth_percent": 0}, "nominal_atomic_percent": {"Cu": 70.0, "Zr": 30.0}, "method": "One cell of this glass, which learned potentials quenched from the melt and DFT then relaxed. One cell's values scatter about the glass's. So fast a quench leaves more disorder than a real glass has, and the composition may really crystallise or unmix. VASP then calculated the cells in r²SCAN at one k-point, without spin. A cell counts as relaxed if no force is over 0.15 eV/Å. For the moduli, our DFT code relaxed the atoms of this cell further, to a tolerance of 0.01 eV/Å, in r²SCAN at one k-point, at VASP's volume and with spin treated as in VASP. No atom moved by more than 0.04 Å. Our DFT code then relaxed the atoms again under each of six strains, at ±1%. A cell gives no moduli if an atom then moves by over 0.15 Å. One k-point is coarse for a metal, so a finer mesh could move the moduli either way. The moduli are Voigt's averages, an upper bound. Neighbours are counted within the mean of their solid-angle shells, and their means are over the atoms. The mean bond length averages each kind of bond's median. The formation energy is from the elements' crystals and molecules, whose runs had their own cutoff and k-meshes, with no correction.", "check_against_measurements": {"summary": "Against measurements on amorphous metals, this method's mean error, and its root-mean-square error in a change, were: density 3% high and 9% (31 cases); Young's modulus 9% low and 17% (58 cases, and 2 with no value). Over amorphous materials of all sorts, they were 1% high and 2% for 50 bond lengths, and 1% high and 13% for 53 coordination numbers. No formation energy or thermal conductivity was compared. Magnetisations were compared almost only for alloys rich in Fe, Co and Ni. The spins start parallel, so a dilute alloy can keep a moment here and really be no ferromagnet, as Co₄₅Y₅₅ did, with 0.12 T. Moduli for which DFT relaxed the atoms under strain, as here, weren't compared with measurements. In those that were, a learned potential proposed how the atoms shift, which relaxes them less fully, and so gives stiffer values. So this record's method is probably further below measured moduli, on average, than that comparison shows.", "properties": {"density": {"bar": "missed, with an error in a change of 9%, against a bar of 5.5% and 80% for predicting no change", "least_change_taken_as_resolved": "10%"}, "Young's modulus": {"bar": "unchecked", "least_change_taken_as_resolved": "22%"}}}, "atoms_in_the_cell": {"Cu": 70, "Zr": 30}, "density_g_per_cm3": 7.961, "youngs_modulus_gpa": 86.663, "mean_coordination": 12.06, "mean_bond_length_angstrom": 2.759, "formation_energy_ev_per_atom": -0.073, "bulk_modulus_gpa": 134.894, "shear_modulus_gpa": 31.108, "failures": [], "structure_from_the_learned_potential": {"cubic_cell_side_angstrom": 11.433, "positions_angstrom": {"Cu": [[10.12, 4.792, 0.569], [10.485, 4.052, 8.594], [4.079, 8.908, 9.641], [0.726, 4.68, 10.257], [7.804, 0.345, 2.673], [6.834, 8.487, 0.719], [9.315, 4.095, 5.416], [5.086, 3.628, 4.452], [7.471, 6.377, 10.874], [8.462, 1.387, 10.178], [2.285, 6.613, 6.429], [9.005, 7.907, 6.7], [10.559, 8.564, 3.363], [8.893, 8.724, 10.918], [1.55, 1.034, 3.08], [5.962, 6.104, 1.575], [11.118, 2.909, 6.389], [1.109, 10.058, 1.617], [6.935, 3.032, 5.905], [5.462, 5.1, 6.539], [6.21, 10.017, 2.545], [0.311, 0.826, 5.266], [6.75, 7.35, 5.782], [5.1, 7.241, 11.057], [2.889, 4.266, 3.326], [4.969, 9.96, 0.362], [2.104, 8.701, 8.078], [9.611, 4.461, 3.039], [7.282, 11.085, 0.253], [1.106, 10.904, 9.007], [2.861, 0.263, 5.271], [1.119, 10.095, 4.169], [11.147, 6.231, 2.404], [3.126, 4.002, 11.099], [2.85, 8.357, 0.474], [8.29, 10.603, 9.433], [10.373, 10.311, 5.615], [3.225, 4.588, 5.681], [1.898, 2.666, 5.008], [8.702, 2.846, 7.568], [9.488, 6.583, 4.615], [11.043, 2.564, 3.731], [8.484, 10.385, 7.032], [3.768, 1.837, 3.507], [10.648, 5.779, 6.831], [10.677, 2.595, 10.655], [1.026, 6.503, 0.403], [5.768, 10.665, 9.627], [7.086, 2.602, 3.219], [3.386, 5.918, 1.311], [5.777, 5.963, 8.917], [0.963, 8.634, 10.341], [4.607, 8.115, 2.056], [7.653, 4.389, 1.414], [5.576, 4.64, 10.887], [6.678, 7.703, 3.265], [0.709, 6.747, 8.423], [1.161, 10.474, 6.666], [6.931, 2.185, 0.558], [4.072, 4.156, 8.832], [2.892, 9.004, 5.486], [5.181, 9.104, 4.665], [1.665, 1.444, 7.25], [0.633, 1.136, 0.9], [8.729, 9.634, 1.793], [10.912, 8.398, 0.889], [5.31, 0.769, 1.68], [3.036, 1.787, 1.049], [6.334, 3.489, 8.359], [6.173, 9.796, 6.794]], "Zr": [[3.738, 10.982, 7.81], [3.534, 10.512, 2.895], [4.546, 7.673, 7.179], [1.752, 2.043, 9.864], [7.181, 5.17, 4.159], [10.525, 11.211, 2.938], [8.063, 5.53, 7.418], [4.319, 6.453, 4.165], [4.945, 3.571, 1.767], [0.276, 8.03, 5.798], [8.897, 1.34, 5.129], [10.387, 10.987, 11.12], [9.385, 2.243, 1.557], [2.645, 10.895, 11.079], [4.936, 1.812, 10.217], [4.264, 2.395, 6.776], [10.427, 0.868, 8.078], [8.742, 6.915, 1.791], [10.479, 9.199, 8.459], [2.884, 6.446, 9.872], [1.064, 3.812, 1.473], [5.813, 0.51, 4.728], [1.808, 7.693, 2.885], [6.87, 0.868, 7.784], [8.224, 3.917, 10.208], [7.104, 8.302, 8.981], [0.522, 5.034, 4.595], [1.61, 4.284, 7.675], [10.111, 6.569, 10.004], [8.079, 9.46, 4.586]]}}, "structure_relaxed_by_dft": {"cubic_cell_side_angstrom": 11.444, "positions_angstrom": {"Cu": [[10.079, 4.857, 0.528], [10.466, 4.054, 8.617], [3.949, 9.001, 9.681], [0.696, 4.753, 10.261], [7.81, 0.343, 2.63], [6.859, 8.467, 0.721], [9.332, 4.076, 5.355], [5.078, 3.592, 4.413], [7.509, 6.373, 10.895], [8.447, 1.333, 10.306], [2.319, 6.57, 6.444], [9.041, 7.944, 6.73], [10.594, 8.573, 3.393], [8.91, 8.719, 10.902], [1.557, 0.994, 3.083], [5.953, 6.098, 1.552], [11.127, 2.904, 6.398], [1.131, 10.089, 1.668], [6.941, 3.011, 5.838], [5.482, 5.108, 6.472], [6.212, 9.996, 2.534], [0.296, 0.802, 5.322], [6.787, 7.35, 5.795], [5.129, 7.323, 10.978], [2.899, 4.101, 3.288], [4.94, 9.85, 0.37], [2.119, 8.666, 8.056], [9.638, 4.478, 3.017], [7.279, 11.002, 0.247], [1.153, 10.917, 9.076], [2.841, 0.276, 5.31], [1.12, 10.114, 4.22], [11.163, 6.257, 2.457], [3.135, 4.059, 11.097], [2.821, 8.392, 0.501], [8.331, 10.624, 9.412], [10.384, 10.26, 5.601], [3.233, 4.542, 5.677], [1.903, 2.632, 5.061], [8.715, 2.866, 7.491], [9.464, 6.592, 4.633], [11.111, 2.563, 3.722], [8.516, 10.458, 7.007], [3.793, 1.748, 3.494], [10.692, 5.703, 6.808], [10.637, 2.668, 10.696], [0.986, 6.558, 0.428], [5.748, 10.724, 9.697], [7.201, 2.623, 3.257], [3.367, 5.921, 1.338], [5.845, 5.953, 8.876], [0.987, 8.721, 10.355], [4.581, 8.066, 2.058], [7.659, 4.379, 1.377], [5.494, 4.797, 10.901], [6.656, 7.674, 3.244], [0.694, 6.745, 8.404], [1.158, 10.472, 6.716], [6.947, 2.027, 0.647], [4.086, 4.238, 8.775], [2.909, 9.012, 5.51], [5.208, 9.058, 4.681], [1.687, 1.413, 7.336], [0.574, 1.209, 0.933], [8.74, 9.648, 1.767], [10.925, 8.438, 0.919], [5.158, 0.657, 1.498], [2.974, 1.949, 1.103], [6.335, 3.519, 8.254], [6.202, 9.819, 6.756]], "Zr": [[3.79, 10.959, 7.795], [3.556, 10.439, 2.993], [4.587, 7.662, 7.189], [1.692, 2.137, 9.949], [7.157, 5.189, 4.152], [10.525, 11.199, 2.952], [8.116, 5.531, 7.397], [4.276, 6.425, 4.148], [5.039, 3.524, 1.711], [0.288, 8.012, 5.856], [8.967, 1.307, 5.172], [10.429, 10.954, 11.155], [9.438, 2.261, 1.569], [2.686, 11.059, 11.232], [4.898, 1.895, 10.113], [4.282, 2.334, 6.745], [10.464, 1.004, 8.244], [8.775, 6.945, 1.807], [10.53, 9.306, 8.453], [2.842, 6.487, 9.904], [0.987, 3.893, 1.489], [5.884, 0.505, 4.7], [1.826, 7.687, 2.923], [6.882, 0.892, 7.797], [8.124, 3.892, 10.187], [7.096, 8.34, 8.995], [0.567, 5.032, 4.601], [1.634, 4.232, 7.707], [10.088, 6.6, 9.935], [8.087, 9.438, 4.544]]}}, "run_times": ["tight r²SCAN relaxation in our DFT code, 6 runs (100 atoms): 42 to 49 s each on 16 vCPUs (AMD EPYC, Intel Xeon).", "r²SCAN relaxations in our DFT code at a strain of each sign, 22 runs (100 atoms): 56 to 296 s each on 16 vCPUs (AMD EPYC, Intel Xeon)."]}